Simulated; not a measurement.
{"material": "amorphous In₈Se₇₂Te₂₀", "nominal_atomic_percent": {"In": 8.0, "Se": 72.0, "Te": 20.0}, "how_its_cells_were_made": "A learned potential (a NEP) cooled 6 melts of about 100 atoms (starting temperature 1200 K) at 0.7 K/ps, under 0.3 GPa, and another, PET-MAD, annealed them. VASP, in r²SCAN+rVV10 without spin, then relaxed each glass's atoms and volume at 0 K. The melts were cooled under a load, which was chosen to bring six trial glasses near their measured densities. So fast a quench leaves more disorder than a real glass has, and the composition may really crystallise or unmix.", "cell": "Number 4 of 6. One cell's values scatter about the glass's.", "atoms_in_the_cell": {"In": 8, "Se": 72, "Te": 20}, "structure": {"method": "A learned potential's quench, last relaxed in r²SCAN+rVV10 by our DFT code.", "cubic_cell_side_angstrom": 14.586, "positions_angstrom": {"In": [[13.69, 14.34, 0.05], [7.3, 13.56, 0.62], [11.3, 11.41, 12.83], [8.85, 2.78, 4.96], [4.78, 0.85, 4.56], [5.17, 6.72, 12.19], [13.49, 0.44, 11.28], [7.67, 12.21, 11.67]], "Se": [[3.81, 6.34, 2.44], [11.72, 14.15, 1.81], [5.17, 3.15, 3.42], [12.77, 7.52, 4.92], [6.56, 10.99, 1.33], [4.99, 14.02, 2.31], [3.68, 4.74, 13.16], [3.03, 8.89, 13.75], [3.95, 5.3, 7.85], [13.43, 5.86, 8.28], [9.45, 12.31, 5.72], [6.44, 1.89, 11.72], [13.5, 1.95, 13.32], [3.85, 8.31, 10.58], [8.38, 10.52, 13.65], [14.44, 3.87, 9.04], [7.86, 5.02, 4.18], [10.01, 4.03, 8.2], [11.11, 3.39, 2.25], [11.65, 8.35, 6.91], [1.16, 0.42, 9.89], [9.84, 3.12, 12.59], [12.39, 10.56, 6.94], [7.4, 9.21, 9.02], [3.73, 12.16, 9.58], [5.1, 14.07, 9.35], [12.35, 12.63, 3.56], [0.8, 2.94, 7.07], [12.27, 9.16, 13.86], [14.14, 1.33, 3.4], [1.55, 14.39, 0.98], [7.08, 5.59, 10.74], [9.57, 14.17, 12.59], [9.72, 12.08, 0.33], [2.6, 14.55, 5.71], [11.54, 13.91, 8.14], [6.83, 8.32, 3.61], [7.49, 5.47, 0.13], [1.5, 5.69, 2.33], [13.13, 5.31, 12.14], [3.62, 12.52, 6.39], [2.16, 9.01, 1.36], [8.05, 0.56, 3.94], [1.65, 2.38, 3.95], [8.04, 1.51, 0.91], [11.45, 3.72, 4.57], [6.11, 3.57, 10.11], [11.75, 1.26, 9.48], [7.68, 9.04, 5.65], [13.2, 6.03, 14.41], [1.38, 12.69, 2.61], [8.67, 5.91, 7.74], [9.34, 6.33, 5.49], [8.6, 2.24, 7.48], [3.21, 9.23, 7.11], [5.86, 13.66, 13.04], [0.48, 8.91, 11.81], [13.17, 9.28, 10.49], [2.76, 12.29, 11.74], [10.24, 11.34, 10.38], [1.67, 7.19, 10.66], [0.44, 8.04, 5.24], [6.33, 9.77, 11.05], [3.84, 7.38, 4.56], [7.34, 13.33, 9.28], [8.52, 8.97, 2.12], [5.15, 5.95, 5.95], [1.19, 4.64, 4.39], [6.84, 0.09, 5.96], [10.6, 11.15, 3.87], [13.6, 12.67, 12.52], [6.11, 7.37, 14.5]], "Te": [[9.89, 6.16, 14.32], [13.93, 13.51, 7.4], [3.34, 2.85, 7.54], [9.83, 8.9, 9.71], [4.33, 11.27, 13.5], [14.41, 10.64, 8.54], [12.58, 1.43, 5.37], [7.04, 11.6, 5.9], [10.31, 7.12, 2.45], [2.92, 3.76, 11.01], [5.17, 11.65, 3.37], [0.96, 7.46, 7.85], [13.47, 4.04, 1.4], [1.74, 10.8, 5.8], [0.41, 10.83, 1.16], [10.65, 5.21, 11.43], [12.36, 9.04, 1.81], [8.94, 1.33, 10.86], [5.62, 2.26, 1.08], [2.71, 1.11, 11.76]]}}, "density": {"method": "The volume that VASP's r²SCAN+rVV10 gave after the learned potential's quench.", "known_error": "It was about 4% under the measured density in 32 chalcogenide glasses and films.", "g_per_cm3": 4.9}, "thermal_conductivity": {"method": "Calculated by the harmonic theory of Allen and Feldman, in r²SCAN+rVV10 without spin, by our plane-wave PAW DFT code. That relaxed the cell's atoms again at its volume, to 0.003 eV/Å, and found its force constants by perturbation theory, at 300 eV and Γ. They were interpolated to 4×4×4 wavevectors. The long-ranged forces of the Born charges are left out in this cell, where the filled and empty levels at that k-point, which may be a defect's, lie within 0.5 eV, and the levels there are smeared by 0.05 eV. A mode's diffusivity sums its couplings to the others by the heat flux, and we gave that sum's delta function a Gaussian's standard deviation of 0.32 meV, which is four spacings of the lower half of the modes. The modes have Bose–Einstein statistics, and the structure is frozen at every temperature. Anharmonicity, the long free paths of sound waves, any electrons' heat and a film's interfaces are left out.", "known_error": "It usually reads low, and it failed its check on changes. For about 35 chalcogenide glasses and films at room temperature, it gave a median of about 0.75 of the measured value, and 0.6 to 1.15 for eight in ten. Most bulk selenides read about 0.7, as did Ge₂Sb₂Te₅, the best-measured film, while one laboratory's films and two Te-rich glasses mostly read high. It followed the changes among bulk Ge–Ga–Se glasses, but among like tellurides it did worse than assuming none. Other temperatures are unchecked, and many such glasses soften or crystallise below 600 K.", "at_300_k_w_per_m_k": 0.136, "along_x_y_and_z_at_300_k_w_per_m_k": [0.137, 0.146, 0.126], "by_temperature_w_per_m_k": {"100 K": 0.128, "150 K": 0.133, "200 K": 0.135, "250 K": 0.136, "300 K": 0.136, "400 K": 0.137, "500 K": 0.137, "600 K": 0.137}}, "run_times": ["r²SCAN+rVV10 relaxation, perturbation theory and Allen–Feldman sums in our DFT code (100 atoms): 1,043 s on 16 vCPUs (AMD EPYC)."]}